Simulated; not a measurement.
{"formula": "U2Co3IrP4", "space_group": "P-4m2", "property": "band gap", "method": {"name": "HSE06, without phonons or spin–orbit coupling", "program": "dft", "known_error": "In our tests HSE06 closed several narrow gaps, of up to 0.3 eV, and an optical one of 0.75 eV. A zero can also be false where the real crystal has a lower symmetry."}, "notes": ["The run keeps the crystal's symmetry, so it could miss a gap that needs orbitals or charges to order.", "The remaining notes are on the crystal's structure and ground state.", "r²SCAN puts the magnetic metals Cr, Fe and Co too low in energy beside many of their compounds, so one that has been made can seem unstable, most of all where that element is among its competing phases.", "A partly filled 5f shell has several states in r²SCAN, and a calculation can end in one that is up to 0.1 eV per atom above the lowest, with another gap and another ranking of the magnetic orders. In our tests, r²SCAN's volumes for metals with moments on uranium ran from 4% too small to 7% too large.", "DFT can miss strong correlation in the 5f bands of uranium, so the real states at the Fermi level may be quite different.", "r²SCAN can give a metal moments that are too large, or that the real one lacks, and can choose the wrong order."], "caution": "The crystal's structure or ground state is in some doubt; see the notes after the results.", "values": {"band_gap_eV": 0.0}, "structure": {"cell": {"a": 4.021, "c": 8.97}, "sites": [["U", "2g", 0, 0.5, 0.2594], ["Co", "1a", 0, 0, 0], ["Co", "2g", 0, 0.5, 0.6074], ["Ir", "1b", 0.5, 0.5, 0], ["P", "1c", 0.5, 0.5, 0.5], ["P", "1d", 0, 0, 0.5], ["P", "2g", 0, 0.5, 0.8559]], "relaxed_in": "r²SCAN", "starting_structure": "a calculated one from the Alexandria database"}, "ground_state": {"method": "r²SCAN", "program": "dft", "energy_above_hull_meV_per_atom": 3, "band_gap_eV": 0.0, "band_gap_with_spin_orbit_eV": 0.0, "magnetic_order": "antiferromagnetic"}, "notes_on_the_results": {"notes": ["The remaining notes are on the crystal's structure and ground state.", "The ground state's moments on uranium are the spins alone, without the orbital moments that spin–orbit coupling brings. The real moments on uranium, and their order, may be quite different, and in many such metals they vanish.", "In its magnetic order, a distortion strains the crystal by up to 0.5% and shifts atoms by up to 0.03 Å, which is averaged out in the structure that is given."]}, "run_times": {"this_property": ["HSE06 single point with band energies (20 atoms, 60 k-points, bands at 15 k-points, spin-polarised): 1.7 h on 16 vCPUs (Intel Xeon).", "HSE06 single point with band energies (20 atoms, 60 k-points, bands at 15 k-points, spin-polarised): 49 min on 32 vCPUs (AMD EPYC).", "PBEsol+U single point, with its SCF unconverged (20 atoms, 8 k-points, spin-polarised): 34 s on 4 vCPUs (AMD EPYC).", "PBEsol+U single point, 3 runs (20 atoms, 8 k-points, spin-polarised): 25 s to 2.2 min each on 4 vCPUs (AMD EPYC), summing to 3.6 min.", "PBEsol+U search for the lowest filling of the orbitals (20 atoms, 8 k-points, spin-polarised, light settings): 70 s on 4 vCPUs (AMD EPYC).", "HSE06 single point with band energies, with its SCF unconverged, 4 runs (20 atoms, 60 k-points, bands at 15 k-points, spin-polarised): 2.2 to 7.8 min each on 32 vCPUs, summing to 19 min.", "Together these used 64 vCPU-hours."]}}